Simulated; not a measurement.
{"formula": "MnSnWO6", "space_group": "P-31c", "property": "Mössbauer parameters", "of": {"nucleus": "119Sn"}, "method": {"name": "r²SCAN", "program": "dft", "known_error": "In our tests its isomer shifts missed 27 measured ones by 0.12 mm/s on average, and its splittings were typically a quarter off, and too large for tin(II)."}, "notes": ["The parameters are for atoms at rest. Velocities are for the γ ray of 23.87 keV. They are calculated without the U, on the structure and in the magnetic order that r²SCAN+U gave. The splitting has the sign of eQVzz, for the excited level's tabulated quadrupole moment Q of −132 mb (Stone, IAEA, INDC(NDS)-0833, 2021).", "The hyperfine field rests on the calculated magnetic order, leaves out its orbital and dipolar parts, and isn't given as a value. At Sb in Pd₂MnSb it was 15% too large (Phys. Rev. C 13, OSTI 7362589).", "The isomer shift is against CaSnO₃ or SnO₂, from the density at the nucleus by a straight line that is fitted to the measured shifts of 27 sites. How well it ranks similar crystals hasn't been tested.", "Spin–orbit coupling is left out, which can move the gradients at and beside Sn and W. In our tests it moved some heavy elements' by next to nothing, and Bi's in Bi₂Se₃ by over half.", "The gradients are those of the magnetic state, whose order, uneven filling of the orbitals or slight distortion can give a site a gradient or an asymmetry that the structure's symmetry forbids.", "The remaining notes are on the crystal's structure and ground state.", "In our tests on oxides of divalent Mn or Ni, the gap in r²SCAN with a U was mostly too narrow, by up to 1.8 eV.", "r²SCAN+U can choose the wrong magnetic order, or give one to a crystal that really has none."], "structure": {"cell": {"a": 5.237, "c": 9.179}, "sites": [["Mn", "2b", 0, 0, 0], ["Sn", "2c", "1/3", "2/3", 0.25], ["W", "2d", "2/3", "1/3", 0.25], ["O", "12i", 0.0192, 0.367, 0.6341]], "relaxed_in": "r²SCAN+U (U = 1.7 eV on Mn and 3 eV on W)", "starting_structure": "a calculated one from the Alexandria database"}, "values": {"sites": {"Sn": {"isomer_shift_mm_per_s": 0.12, "quadrupole_splitting_mm_per_s": -0.34, "Vzz_1e21_V_per_m2": 4.13, "asymmetry": 0, "Vzz_axis": "along c", "contact_hyperfine_field_T": null}}}, "ground_state": {"method": "r²SCAN+U", "program": "dft", "energy_above_hull_meV_per_atom": 155, "magnetic_order": "antiferromagnetic"}, "notes_on_the_results": {"notes": ["At Sn the calculation gives a contact hyperfine field of zero.", "By Löwdin's projections, Sn's valence shell holds 0.82 s and 1.45 p electrons, of which the p orbital along the axis of Vzz holds 0.47 electrons, and the two across it 0.49 each on average. These counts move charge from anions to cations, so they compare only between sites with like neighbours, and to about 0.03 electron. In our tests an imbalance of under 0.2 electron followed the gradient poorly. In a few test crystals an s electron was worth about +3.6 mm/s of shift, and a p electron −0.4."]}, "run_times": {"this_property": ["r²SCAN single point (18 atoms, 48 k-points, spin-polarised): 14 s on 4 vCPUs (AMD EPYC).", "r²SCAN single point (18 atoms, 196 k-points, spin-polarised): 9 s on 16 vCPUs (AMD EPYC).", "r²SCAN single point with electric field gradients (18 atoms, 196 k-points, spin-polarised): 22 s on 16 vCPUs (AMD EPYC).", "r²SCAN single point (18 atoms, 196 k-points, spin-polarised): 18 s on 16 vCPUs (AMD EPYC).", "Together these used 14 vCPU-minutes."]}}